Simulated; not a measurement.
{"formula": "LiNpF4", "space_group": "C2/c", "property": "relaxed structure and formation energy", "method": {"name": "r²SCAN+U (U = 1 eV on Np)", "program": "dft", "known_error": "On 18 oxides and halides of Np and Pu in our tests, each left out of the fit of its elements' energies, it missed measured formation enthalpies by 0.04 eV per atom on average, but, partly against estimated enthalpies, it put some halides 0.05 to 0.27 too low."}, "notes": ["A learned potential took the relaxation's first steps, and DFT finished it. No distortion of lower symmetry was looked for, except any that an order of spins or orbitals brings, so the crystal may be unstable against one.", "The values with spin–orbit coupling rest on a further run, with no atom moved and the spins started along c. All the others leave it out.", "The hull is built from a list of measured and predicted phases of these elements, in the same method. Most of those were relaxed by a learned potential and then loosely by DFT, which in a few left the potential's cell as it was.", "The energies of the metals with a U, and of O₂, F₂ and Cl₂, each have a shift that is fitted to measured formation enthalpies.", "In our tests on halides, partly against estimated enthalpies, the method favoured trivalent Np too much, by up to 0.25 eV per atom, which bears on the energy above the hull.", "A label such as F1 counts that element's sites, in the structure's order.", "The formation energy is relative to bcc Li, Np's fitted energy and F₂'s fitted energy.", "Our list of phases has no other structure of this formula, so none was compared.", "The moments on neptunium are the spins alone, without the orbital moment, which opposes the spin and is usually as large or larger. The real moments on neptunium, and their order, may be quite different, or they may vanish.", "Neptunium has no stable isotope, so this crystal is radioactive.", "The formation energy isn't corrected for spin–orbit coupling.", "In our tests on NpO₂ and PuO₂, the gap in r²SCAN+U was 0.9 to 1.4 eV too narrow (against the measured gaps in McCleskey et al., J. Appl. Phys. 113, 013515, 2013).", "With spin–orbit coupling a gap in r²SCAN+U is usually too narrow, so it needn't be nearer the real one than the gap without.", "r²SCAN+U can choose the wrong magnetic order, or give one to a crystal that really has none."], "caution": "Some of these results are doubtful; see the notes after them.", "structure": {"cell": {"a": 7.437, "b": 11.539, "c": 5.239, "beta": 134.07}, "sites": [["Li", "4e", 0, 0.1215, 0.25], ["Np", "4e", 0, 0.6257, 0.25], ["F", "8f", 0.153, 0.2063, 0.1337], ["F", "8f", 0.2275, 0.4557, 0.3223]], "relaxed_in": "r²SCAN+U (U = 1 eV on Np)", "before_relaxation": {"source": "a calculated one from the Alexandria database", "space_group": "C2/c", "cell": {"a": 7.553, "b": 11.498, "c": 5.327, "beta": 134.24}, "sites": [["Li", "4e", 0, 0.1216, 0.25], ["Np", "4e", 0, 0.6258, 0.25], ["F", "8f", 0.1589, 0.2074, 0.1377], ["F", "8f", 0.2272, 0.4575, 0.3143]]}}, "values": {"formation_energy_eV_per_atom": -3.811, "energy_above_hull_meV_per_atom": 55, "band_gap_eV": 3.01, "gap_is_direct": true, "least_direct_gap_eV": 3.01, "density_g_per_cm3": 6.58, "volume_Å3_per_atom": 13.46, "magnetic_order": "antiferromagnetic", "kind_of_order_is_decided_in_this_method": true, "net_moment_μB_per_formula_unit": 0.0, "band_gap_with_spin_orbit_eV": 2.82, "dimensions_of_bonding": 3, "is_polar": false, "nearest_neighbours_Å": {"Li–F": 1.89, "Np–F": 2.38}, "neighbours": {"Li": "4 F (2 at 1.89 and 2 at 1.90 Å) [LiF₄ tetrahedron, angles 104 to 124°]", "Np": "8 F at 2.38 to 2.44 Å [NpF₈ triangular dodecahedron]", "F1": "1 Li at 1.89 Å and 2 Np at 2.39 and 2.43 Å", "F2": "1 Li at 1.90 Å and 2 Np at 2.38 and 2.44 Å"}, "shortest_distances_of_other_pairs_Å": {"Li–Np": 3.72, "Li–Li": 3.84, "Np–Np": 3.91}, "lowest_mixture_of_other_formulas": [{"formula": "NpF3", "space_group": "P6_3cm", "share_of_atoms": 0.667, "formation_energy_eV_per_atom": -4.209, "structure_is_by_analogy": true}, {"formula": "LiF", "space_group": "Fm-3m", "share_of_atoms": 0.333, "formation_energy_eV_per_atom": -3.182, "structure_is_from": "the Materials Project"}], "energy_above_that_mixture_meV_per_atom": 55}, "notes_on_the_results": {"notes": ["Through its 4 F, Li shares corners with 8 Np. Through its 8 F, Np shares edges with 4 Np, and corners with 8 Li.", "Occupations of the f shells' natural orbitals, out of 1 for each spin, with U = 1 eV on Np: Np, majority 1.00 × 2, 0.99 × 2, 0.03, 0.02 × 2 and minority 0.03, 0.02 × 5, 0.01. These 5f orbitals are found without spin–orbit coupling, which would mix them, so the real states are combinations of them.", "The electrons with a U may settle in several states, and this is the lowest that a search found in this cell. An order of f orbitals can distort a crystal far more here than it really does.", "The band gap is direct, at the zone-boundary point k = (0, 1, 0). The conduction bands are as low at the zone-boundary point k = (1, 0, −0.5), to within 0.01 eV. Here k is in the reciprocal axes of the conventional cell."]}, "run_times": {"relaxation_and_ground_state": ["The learned potential PET-OMat, first guess at the structure, which DFT may not use (12 atoms): 7 s on 4 vCPUs (Intel Xeon).", "r²SCAN+U single point, 11 runs (spin-polarised): from 29 s (12 atoms, 32 k-points, light settings) to 69 s (12 atoms, 60 k-points) on 4 vCPUs (Intel Xeon), summing to 7.7 min.", "r²SCAN+U single point, 6 runs (24 atoms, spin-polarised, light settings): from 11 s to 22 s (both of those: 30 k-points) on 16 vCPUs (Intel Xeon), summing to 94 s.", "r²SCAN+U search for the lowest filling of the orbitals, 2 runs (12 atoms, 16 k-points, spin-polarised, light settings): 34 to 58 s each on 4 vCPUs (Intel Xeon).", "r²SCAN+U relaxation, 3 runs (12 atoms, spin-polarised): from 52 s (245 k-points, 2 steps) to 5.9 min (245 k-points, 6 steps) on 16 vCPUs (Intel Xeon), summing to 8.2 min.", "r²SCAN+U single point with band energies, 2 runs (12 atoms, 245 k-points, spin-polarised): 47 s (bands at 44 k-points) and 87 s (bands at 125 k-points) on 16 vCPUs (Intel Xeon).", "r²SCAN+U single point with band energies (12 atoms, 36 k-points, bands at 12 k-points, spin-polarised): 53 s on 4 vCPUs (Intel Xeon).", "r²SCAN+U+SOC single point with band energies, 2 runs (12 atoms, 36 k-points): 65 s (bands at 12 k-points) and 4.2 min (with a search for the band edges over many further k-points) on 16 vCPUs.", "Together these used 5.3 vCPU-hours."]}}